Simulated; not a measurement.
{"formula": "Cu2CdGeS4", "space_group": "Pmn2_1", "property": "point defect", "of": {"defect": "Cu on Cd's site"}, "method": {"name": "HSE06 supercell at one k-point, with the atoms held where r²SCAN left them after a search in PBEsol, and corrected for its size", "program": "VASP 6.6.1, with our DFT code for the band gap and the permittivities, and pydefect 0.10.1 for the correction", "known_error": "This sort of defect wasn't checked systematically, but donors' levels deeper than 0.1 eV were 0.3 eV from measured ones on average, and anion vacancies' 0.5 eV."}, "notes": ["Charges from +1 to −3 were calculated, in a supercell of 64 atoms whose images lie 11.9 Å apart. There, at one mean-value k-point, away from Γ, VASP relaxed 13 defect structures with PBEsol, and then, with r²SCAN, the best at each charge that the defect held. A relaxation stops, often at its first step in the second functional, once it is predicted to gain under 4 meV more in the first or 8 meV in the second, and that gain is counted. One that runs out of steps may have up to 50 meV left. The size correction (after Kumagai and Oba) uses a static permittivity of 9.8 to 10.7 by axis.", "Where Cu has a partly filled d or f shell, its levels are less sure, since its structures and spins are r²SCAN's, and a hybrid too can misplace such a shell.", "Only the nearest neighbours are listed, so longer bonds may be left out.", "The remaining notes are on the crystal's structure and ground state.", "r²SCAN puts Cu's and Ag's filled d levels too high, so such a compound's gap is typically 0.6 to 1.1 eV too narrow, and can close."], "caution": "Some of these results are doubtful; see the notes after them.", "values": {"host_band_gap_eV": 1.67, "stable_charges": [0, -1], "transition_levels": [{"charges": "0/-1", "above_valence_band_eV": null, "below_conduction_band_eV": null}]}, "structure": {"cell": {"a": 7.698, "b": 6.536, "c": 6.293}, "sites": [["Cu", "4b", 0.2494, 0.172, 0], ["Cd", "2a", 0, 0.3423, 0.498], ["Ge", "2a", 0, 0.6776, 0.9958], ["S", "2a", 0, 0.3451, 0.9027], ["S", "2a", 0, 0.7047, 0.3523], ["S", "4b", 0.2304, 0.8449, 0.863]], "relaxed_in": "r²SCAN", "starting_structure": "a measured one from the Crystallography Open Database"}, "ground_state": {"method": "r²SCAN", "program": "our DFT code", "energy_above_hull_meV_per_atom": 0, "magnetic_order": "none"}, "notes_on_the_results": {"notes": ["VASP then ran HSE06 on two of the defect's structures and on the perfect cell, with the atoms held. Those are the states that were stable in r²SCAN or might become so, and the hybrid hasn't tested any other charge. The valence-band top is the perfect cell's highest level, moved by r²SCAN's step from its k-point to the true top, and the gap of 1.7 eV is HSE06's by our DFT code.", "A carrier that is widely spread in r²SCAN isn't shown to be localised in the hybrid. In so small a cell its exchange with itself and the size correction then make its level too deep, so that isn't settled. In our tests such acceptors came out 0.15 to 0.35 eV deeper than measured.", "As the Fermi level rises through the gap, the defect's charge goes from 0 to −1. (0/−1) isn't settled, and came out 0.26 eV above the valence-band top and 1.41 eV below the conduction-band bottom. No positive state was found to be stable in the gap.", "Counting from the valence-band top, the study from r²SCAN's energies, in the same gap, has (0/−1) at 0.09 eV.", "At a charge of −1, it has 4 S at 2.31 to 2.36 Å, where Cd had 4 S at 2.55 Å. At a charge of 0, with one unpaired electron, it has 4 S at 2.30 to 2.36 Å, where Cd had 4 S at 2.55 Å."]}, "run_times": {"this_property": ["Our DFT code, r²SCAN single point (16 atoms, 36 k-points): 9 s on 4 vCPUs (AMD EPYC).", "Our DFT code, HSE06 single point (16 atoms, 54 k-points): 75 s on 16 vCPUs (AMD EPYC).", "Our DFT code, r²SCAN single point with band energies (16 atoms, 64 k-points, bands at 4 k-points): 14 s on 4 vCPUs (AMD EPYC).", "Our DFT code, r²SCAN DFPT Γ-point phonons, permittivity and Born charges with their ground state (16 atoms, 72 k-points, 504-point k-mesh for the density and further k-points of its own for the field's response): 3.0 min on 16 vCPUs (AMD EPYC).", "pydefect, finite-size charge corrections, 13 runs: 1 to 3 s each on 4 vCPUs, summing to 28 s.", "Its runs, timed or not, include those on the perfect crystal, and the semilocal search for the defect's structures."]}}